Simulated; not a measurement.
{"formula": "Sr2YBiO6", "space_group": "P2_1/c", "property": "infrared spectrum", "method": {"name": "r²SCAN, from the harmonic vibrations at Γ and the Born charges", "program": "dft", "known_error": "In our tests of r²SCAN on 200 measured infrared and Raman lines of 41 crystals, half of the frequencies were within 1.6% and nine in ten within 7%, soft ones worst, but no intensity was compared with a measurement."}, "notes": ["By symmetry, the optical modes are 12Ag + 12Bg, seen in Raman spectra alone; and 17Au + 16Bu, seen in infrared spectra alone.", "Only a few kinds of bond are examined in naming a mode's motion, so it may also stretch others.", "The lines are at their harmonic, transverse frequencies. Stability away from Γ wasn't calculated. Intensities are areas, averaged over directions and for a mole of the formula as it's written. A relative one has the largest as 100, and is null where symmetry forbids the line. Brackets give the direction of the field that is absorbed. Only the main shares of the kinetic energy are given.", "The values leave out spin–orbit coupling.", "The remaining notes are on the crystal's structure and ground state.", "The gap in r²SCAN is typically 20 to 30% too narrow, by our tests."], "caution": "Some of these results are doubtful; see the notes after them.", "values": {"infrared_active_lines": 33, "strongest_line_cm-1": 266, "its_intensity_km_per_mol": 1013, "total_intensity_km_per_mol": 7855, "highest_polar_longitudinal_frequency_cm-1": 646, "lines": [{"frequency_cm-1": 81, "symmetry": "Au (∥ b)", "relative_intensity": 0, "raman_active": false, "kinetic_energy": "Bi 41%, Sr 35%, O 18%"}, {"frequency_cm-1": 91, "symmetry": "Bu (⊥ b)", "relative_intensity": 8, "raman_active": false, "kinetic_energy": "Bi 56%, O 23%, Sr 17%"}, {"frequency_cm-1": 102, "symmetry": "Au (∥ b)", "relative_intensity": 3, "raman_active": false, "kinetic_energy": "Sr 73%"}, {"frequency_cm-1": 104, "symmetry": "Bu (⊥ b)", "relative_intensity": 4, "raman_active": false, "kinetic_energy": "Sr 67%, Y 24%"}, {"frequency_cm-1": 108, "symmetry": "Ag", "relative_intensity": null, "raman_active": true, "kinetic_energy": "Sr 65%, O 35%"}, {"frequency_cm-1": 110, "symmetry": "Ag", "relative_intensity": null, "raman_active": true, "kinetic_energy": "Sr 79%, O 21%"}, {"frequency_cm-1": 116, "symmetry": "Bg", "relative_intensity": null, "raman_active": true, "kinetic_energy": "Sr 95%"}, {"frequency_cm-1": 116, "symmetry": "Au (∥ b)", "relative_intensity": 0, "raman_active": false, "kinetic_energy": "Sr 49%, Bi 31%"}, {"frequency_cm-1": 119, "symmetry": "Ag", "relative_intensity": null, "raman_active": true, "kinetic_energy": "Sr 91%"}, {"frequency_cm-1": 122, "symmetry": "Au (∥ b)", "relative_intensity": 2, "raman_active": false, "kinetic_energy": "Bi 63%, Y 17%"}, {"frequency_cm-1": 123, "symmetry": "Bu (⊥ b)", "relative_intensity": 20, "raman_active": false, "kinetic_energy": "Sr 51%, Bi 28%"}, {"frequency_cm-1": 135, "symmetry": "Bg", "relative_intensity": null, "raman_active": true, "kinetic_energy": "Sr 69%, O 31%"}, {"frequency_cm-1": 140, "symmetry": "Bu (⊥ b)", "relative_intensity": 19, "raman_active": false, "kinetic_energy": "Sr 57%, Bi 19%, O 18%"}, {"frequency_cm-1": 144, "symmetry": "Bg", "relative_intensity": null, "raman_active": true, "kinetic_energy": "Sr 89%"}, {"frequency_cm-1": 145, "symmetry": "Au (∥ b)", "relative_intensity": 15, "raman_active": false, "kinetic_energy": "Sr 64%, Bi 22%"}, {"frequency_cm-1": 155, "symmetry": "Bg", "relative_intensity": null, "raman_active": true, "kinetic_energy": "O 69%, Sr 31%"}, {"frequency_cm-1": 179, "symmetry": "Ag", "relative_intensity": null, "raman_active": true, "kinetic_energy": "Sr 52%, O 48%"}, {"frequency_cm-1": 179, "symmetry": "Au (∥ b)", "relative_intensity": 8, "raman_active": false, "kinetic_energy": "Y 63%, O 25%"}, {"frequency_cm-1": 179, "symmetry": "Bg", "relative_intensity": null, "raman_active": true, "kinetic_energy": "O 97%"}, {"frequency_cm-1": 198, "symmetry": "Au (∥ b)", "relative_intensity": 0, "raman_active": false, "kinetic_energy": "O 84%"}, {"frequency_cm-1": 204, "symmetry": "Bu (⊥ b)", "relative_intensity": 33, "raman_active": false, "kinetic_energy": "Y 57%, O 22%"}, {"frequency_cm-1": 210, "symmetry": "Bu (⊥ b)", "relative_intensity": 50, "raman_active": false, "kinetic_energy": "Y 58%, O 29%"}, {"frequency_cm-1": 215, "symmetry": "Bu (⊥ b)", "relative_intensity": 18, "raman_active": false, "kinetic_energy": "O 40%, Y 39%, Sr 16%"}, {"frequency_cm-1": 216, "symmetry": "Au (∥ b)", "relative_intensity": 20, "raman_active": false, "kinetic_energy": "O 47%, Y 45%"}, {"frequency_cm-1": 218, "symmetry": "Ag", "relative_intensity": null, "raman_active": true, "kinetic_energy": "O 93%"}, {"frequency_cm-1": 226, "symmetry": "Au (∥ b)", "relative_intensity": 0, "raman_active": false, "kinetic_energy": "Y 44%, O 38%"}, {"frequency_cm-1": 230, "symmetry": "Bu (⊥ b)", "relative_intensity": 5, "raman_active": false, "kinetic_energy": "O 49%, Bi 29%, Y 16%"}, {"frequency_cm-1": 234, "symmetry": "Bu (⊥ b)", "relative_intensity": 4, "raman_active": false, "kinetic_energy": "O 60%, Y 18%, Bi 18%"}, {"frequency_cm-1": 241, "symmetry": "Au (∥ b)", "relative_intensity": 6, "raman_active": false, "kinetic_energy": "O 45%, Y 26%, Sr 19%"}, {"frequency_cm-1": 260, "symmetry": "Ag", "relative_intensity": null, "raman_active": true, "kinetic_energy": "O 96%"}, {"frequency_cm-1": 266, "symmetry": "Au (∥ b)", "relative_intensity": 100, "raman_active": false, "kinetic_energy": "O 67%, Bi 25%"}, {"frequency_cm-1": 266, "symmetry": "Bg", "relative_intensity": null, "raman_active": true, "kinetic_energy": "O 92%"}, {"frequency_cm-1": 293, "symmetry": "Au (∥ b)", "relative_intensity": 0, "raman_active": false, "kinetic_energy": "O 82%"}, {"frequency_cm-1": 299, "symmetry": "Bu (⊥ b)", "relative_intensity": 25, "raman_active": false, "kinetic_energy": "O 65%, Y 19%"}, {"frequency_cm-1": 300, "symmetry": "Ag", "relative_intensity": null, "raman_active": true, "kinetic_energy": "O 98%"}, {"frequency_cm-1": 308, "symmetry": "Bu (⊥ b)", "relative_intensity": 71, "raman_active": false, "kinetic_energy": "O 79%"}, {"frequency_cm-1": 322, "symmetry": "Bu (⊥ b)", "relative_intensity": 76, "raman_active": false, "kinetic_energy": "O 82%"}, {"frequency_cm-1": 325, "symmetry": "Bg", "relative_intensity": null, "raman_active": true, "kinetic_energy": "O 97%"}, {"frequency_cm-1": 346, "symmetry": "Bu (⊥ b)", "relative_intensity": 0, "raman_active": false, "kinetic_energy": "O 90%"}, {"frequency_cm-1": 349, "symmetry": "Au (∥ b)", "relative_intensity": 2, "raman_active": false, "kinetic_energy": "O 81%"}, {"frequency_cm-1": 364, "symmetry": "Bg", "relative_intensity": null, "raman_active": true, "kinetic_energy": "O 99%"}, {"frequency_cm-1": 371, "symmetry": "Ag", "relative_intensity": null, "raman_active": true, "kinetic_energy": "O 100%"}, {"frequency_cm-1": 375, "symmetry": "Ag", "relative_intensity": null, "raman_active": true, "kinetic_energy": "O 100%"}, {"frequency_cm-1": 407, "symmetry": "Bg", "relative_intensity": null, "raman_active": true, "kinetic_energy": "O 100%"}, {"frequency_cm-1": 418, "symmetry": "Au (∥ b)", "relative_intensity": 4, "raman_active": false, "kinetic_energy": "O 83%"}, {"frequency_cm-1": 507, "symmetry": "Ag", "relative_intensity": null, "raman_active": true, "kinetic_energy": "O 100%", "motion": "stretches Bi–O and Y–O"}, {"frequency_cm-1": 511, "symmetry": "Ag", "relative_intensity": null, "raman_active": true, "kinetic_energy": "O 100%", "motion": "stretches Bi–O and Y–O"}, {"frequency_cm-1": 512, "symmetry": "Bg", "relative_intensity": null, "raman_active": true, "kinetic_energy": "O 100%", "motion": "stretches Bi–O and Y–O"}, {"frequency_cm-1": 523, "symmetry": "Bu (⊥ b)", "relative_intensity": 13, "raman_active": false, "kinetic_energy": "O 96%", "motion": "stretches Bi–O and Y–O"}, {"frequency_cm-1": 524, "symmetry": "Au (∥ b)", "relative_intensity": 9, "raman_active": false, "kinetic_energy": "O 95%", "motion": "stretches Bi–O and Y–O"}, {"frequency_cm-1": 529, "symmetry": "Au (∥ b)", "relative_intensity": 89, "raman_active": false, "kinetic_energy": "O 96%", "motion": "stretches Bi–O and Y–O"}, {"frequency_cm-1": 534, "symmetry": "Bu (⊥ b)", "relative_intensity": 83, "raman_active": false, "kinetic_energy": "O 96%", "motion": "stretches Bi–O and Y–O"}, {"frequency_cm-1": 538, "symmetry": "Au (∥ b)", "relative_intensity": 6, "raman_active": false, "kinetic_energy": "O 96%", "motion": "stretches Bi–O and Y–O"}, {"frequency_cm-1": 544, "symmetry": "Bu (⊥ b)", "relative_intensity": 83, "raman_active": false, "kinetic_energy": "O 96%", "motion": "stretches Bi–O and Y–O"}, {"frequency_cm-1": 636, "symmetry": "Bg", "relative_intensity": null, "raman_active": true, "kinetic_energy": "O 99%", "motion": "stretches Bi–O and Y–O"}, {"frequency_cm-1": 662, "symmetry": "Bg", "relative_intensity": null, "raman_active": true, "kinetic_energy": "O 100%", "motion": "stretches Bi–O and Y–O"}, {"frequency_cm-1": 666, "symmetry": "Ag", "relative_intensity": null, "raman_active": true, "kinetic_energy": "O 100%", "motion": "stretches Bi–O and Y–O"}]}, "structure": {"cell": {"a": 5.891, "b": 6.006, "c": 10.24, "beta": 124.98}, "sites": [["Sr", "4e", 0.2609, 0.0429, 0.75], ["Y", "2a", 0, 0, 0], ["Bi", "2d", 0.5, 0, 0.5], ["O", "4e", 0.1676, 0.0312, 0.2585], ["O", "4e", 0.2616, 0.7001, 0.047], ["O", "4e", 0.353, 0.2151, 0.0497]], "relaxed_in": "r²SCAN", "starting_structure": "a calculated one from the Alexandria database"}, "ground_state": {"method": "r²SCAN", "program": "dft", "energy_above_hull_meV_per_atom": 0, "magnetic_order": "none"}, "notes_on_the_results": {"notes": ["The second strongest line, at 529 cm⁻¹, is 89% as strong as the strongest, so a small error could make them change places.", "The Born charges, as means over directions and each element's atoms, are 2.46 for Sr, 4.33 for Y, 4.76 for Bi and −2.33 for O. A line's dipole needn't follow from the mean Born charges, since their principal values run from −3.33 to −1.71 for O.", "The remaining notes are on the crystal's structure and ground state.", "Learned potentials relaxed some other structures of this formula and put them higher, and DFT didn't calculate them, so one may still be lower."]}, "run_times": {"this_property": ["r²SCAN DFPT Γ-point phonons, permittivity and Born charges with their ground state (20 atoms, 60 k-points, further k-points of its own for the field's response): 79 s on 16 vCPUs (AMD EPYC)."]}}